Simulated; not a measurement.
{"formula": "FeNiCu2", "space_group": "Pmm2", "property": "relaxed structure and formation energy", "method": {"name": "r²SCAN", "program": "dft", "known_error": "On magnetic metals in our tests, it missed measured formation enthalpies by 0.08 eV per atom and volumes by 2% on average. Its competing phases and elements may have used any of our builds. Put on one zero, their energies agreed within 0.13 meV per atom in nine of ten, but about one magnetic run in fifty ended in another state."}, "notes": ["A learned potential took the relaxation's first steps, and DFT finished it. No distortion of lower symmetry was looked for, except any that an order of spins or orbitals brings, so the crystal may be unstable against one.", "The hull is built from a list of measured and predicted phases of these elements, in the same method. Most of those were relaxed by a learned potential and then loosely by DFT, which in a few left the potential's cell as it was.", "In our tests the cohesive energies of 22 transition metals missed by 0.4 eV per atom on average, and a compound carries its elements' errors in proportion.", "The states at the Fermi level are averaged over about 0.1 eV.", "A label such as Cu1 counts that element's sites, in the structure's order.", "The formation energy is relative to ferromagnetic bcc Fe, ferromagnetic fcc Ni and fcc Cu.", "Our list of phases has no other structure of this formula, so none was compared.", "r²SCAN puts the magnetic metals Cr, Fe and Co too low in energy beside many of their compounds, so one that has been made can seem unstable, most of all where that element is among its competing phases. In our tests, the formation energies of CoSb, Co₂P, Zr₂Co, HfCo₂, FeGe, FeSi and Cr₃Si lay about 0.1 to 0.2 eV per atom above measured ones, but those of Pt's alloys with Cr or Fe (CrPt₃, FePt, FePt₃ and Fe₃Pt) lay about as far below.", "r²SCAN can give a metal moments that are too large, or that the real one lacks, and can choose the wrong order."], "caution": "Some of these results are doubtful; see the notes after them.", "structure": {"cell": {"a": 2.523, "b": 3.537, "c": 5.092}, "sites": [["Fe", "1a", 0, 0, 0], ["Ni", "1d", 0.5, 0.5, 0.2342], ["Cu", "1a", 0, 0, 0.4917], ["Cu", "1d", 0.5, 0.5, 0.7351]], "relaxed_in": "r²SCAN", "before_relaxation": {"source": "a calculated one from the Alexandria database", "space_group": "Pmm2", "cell": {"a": 2.533, "b": 3.587, "c": 5.129}, "sites": [["Fe", "1a", 0, 0, 0], ["Ni", "1d", 0.5, 0.5, 0.2319], ["Cu", "1a", 0, 0, 0.491], ["Cu", "1d", 0.5, 0.5, 0.7364]]}}, "values": {"formation_energy_eV_per_atom": 0.041, "energy_above_hull_meV_per_atom": 93, "cohesive_energy_eV_per_atom": 4.24, "band_gap_eV": 0.0, "states_at_fermi_level_per_eV_per_atom": 0.54, "unenhanced_sommerfeld_coefficient_mJ_per_K2_per_mol_of_atoms": 1.28, "density_g_per_cm3": 8.83, "volume_Å3_per_atom": 11.36, "magnetic_order": "antiferromagnetic", "kind_of_order_is_decided_in_this_method": false, "net_moment_μB_per_formula_unit": 0.0, "dimensions_of_bonding": 3, "is_polar": true, "nearest_neighbours_Å": {"Fe–Ni": 2.48, "Cu–Cu": 2.5}, "neighbours": {"Fe": "4 Ni at 2.48 Å, 6 Cu (1 at 2.50, 4 at 2.56 and 1 at 2.59 Å) and 2 Fe at 2.52 Å [cuboctahedron]", "Ni": "4 Fe at 2.48 Å, 2 Ni at 2.52 Å and 6 Cu (5 at 2.54 and 1 at 2.55 Å) [cuboctahedron]", "Cu1": "6 Cu (4 at 2.50 and 2 at 2.52 Å), 2 Fe at 2.50 and 2.59 Å and 4 Ni at 2.54 Å [cuboctahedron]", "Cu2": "6 Cu (4 at 2.50 and 2 at 2.52 Å), 2 Ni at 2.54 and 2.55 Å and 4 Fe at 2.56 Å [cuboctahedron]"}, "lowest_mixture_of_other_formulas": [{"formula": "FeNi", "space_group": "P4/mmm", "share_of_atoms": 0.5, "formation_energy_eV_per_atom": -0.105, "structure_is_from": "the Materials Project"}, {"formula": "Cu", "share_of_atoms": 0.5}], "energy_above_that_mixture_meV_per_atom": 93}, "notes_on_the_results": {"notes": ["The magnetic order is undecided, since the lowest states are too close to rank with confidence."]}, "run_times": {"relaxation_and_ground_state": ["The learned potential PET-OMat, first guess at the structure, which DFT may not use (4 atoms): 10 s on 4 vCPUs (Intel Xeon).", "r²SCAN single point, 16 runs: from 11 s (4 atoms, 210 k-points, spin-polarised) to 55 s (8 atoms, 350 k-points, spin-polarised, light settings) on 4 vCPUs (Intel Xeon), summing to 8.4 min.", "r²SCAN single point, 4 runs (spin-polarised): from 20 s (16 atoms, 180 k-points, light settings) to 52 s (8 atoms, 2,380 k-points) on 16 vCPUs (Intel Xeon), summing to 2.2 min.", "r²SCAN relaxation, 6 runs (spin-polarised): from 13 s (4 atoms, 864 k-points, 5 steps) to 89 s (16 atoms, 216 k-points, 5 steps) on 16 vCPUs (Intel Xeon), summing to 4.2 min.", "r²SCAN single point with band energies (8 atoms, 2,380 k-points, bands at 420 k-points, spin-polarised): 1.9 min on 16 vCPUs (Intel Xeon).", "Together these used 2.8 vCPU-hours."]}}